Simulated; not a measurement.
{"formula": "PbTe", "space_group": "Fm-3m", "property": "the electronic and static permittivities, Born charges and optical vibrations at Γ", "method": {"name": "the dielectric response, starting from the crystal as relaxed in BLYP", "program": "our DFT code", "run_in": "BLYP", "as_run": ["Our DFT code calculated the response to a field and the vibrations at Γ by perturbation theory in BLYP, for the relaxed crystal."], "by_quantity": ["birefringence: BLYP, of the electrons alone, at long wavelengths; in size", "refractive index: BLYP, of the electrons alone, at long wavelengths"], "in_general": "Perturbation theory gives the electronic permittivity and, except in most magnets, the Born charges. Where it can't take the ground state's functional, another stands in. Harmonic vibrations give the ions' part. Against measurements, r²SCAN's electronic permittivity was typically 5% off (HSE06's 2%), at worst 31% high or 66% low, and the top frequency 3%. Across 120 crystals, r²SCAN's static permittivity was typically 4% off below 20, and 21% above. Our DFT code gives the electrons' response and force constants. A repeat uses VASP. Our own scripts take slopes where runs give only forces or Berry phases, impose symmetry and sum rules, find the modes, and apply Gonze and Lee's formulas."}, "notes": ["Our DFT code calculated the response to a field and the vibrations at Γ by perturbation theory in BLYP, for the relaxed crystal."], "caution": "Some of these results are doubtful; see the notes after them.", "structure": {"cell": {"a": 6.736}, "sites": [["Pb", "4a", 0, 0, 0], ["Te", "4b", 0.5, 0.5, 0.5]], "relaxed_in": "BLYP", "starting_structure": "a measured one from the Crystallography Open Database"}, "values": {"electronic_permittivity": 23.85, "static_permittivity": null, "refractive_index": 4.884, "birefringence": 0, "lowest_optical_vibration_at_Γ_in_cm⁻¹": -41, "highest_vibration_at_Γ_without_the_longitudinal_shift_in_cm⁻¹": -41, "highest_vibration_at_Γ_with_the_longitudinal_shift_in_cm⁻¹": 99}, "notes_on_the_results": {"notes": ["Electronic permittivity ε∞, with the ions held: 23.85. Well below the gap and above the vibrations, the mean gives a refractive index of 4.884. In BLYP, whose gaps are usually too narrow, the least direct gap is only 1.00 eV, and spin–orbit coupling is left out, so the index and the figures that follow from it may be far off.", "Born charges in e, as means over directions: Pb +5.79, Te −5.79.", "The static permittivity is too unsure to count as a result. A vibration at Γ is imaginary, at 41i cm⁻¹, so in BLYP the crystal would distort, unless zero-point motion or heat holds it. The ions' response holds only at a minimum. Moving the atoms along the vibration at 41i cm⁻¹ would lower the space group to I4mm, R3m or Imm2, or further, depending on how its components are combined. From the electrons and the real vibrations alone, the static permittivity would be 23.9.", "Optical vibrations at Γ, without the longitudinal shift, in cm⁻¹: 41i* (×3). Those marked * are infrared-active. With the field that a long polar wave brings, the highest frequency in any direction is 99 cm⁻¹."], "on_the_method": {"caveats": ["In BLYP, whose gaps are usually too narrow, the least direct gap is only 1.00 eV, and spin–orbit coupling is left out, so the index and the figures that follow from it may be far off.", "The static permittivity is too unsure to count as a result. A vibration at Γ is imaginary, at 41i cm⁻¹, so in BLYP the crystal would distort, unless zero-point motion or heat holds it."]}}, "run_times": {"this_calculation": ["Our DFT code, BLYP DFPT Γ-point phonons, permittivity and Born charges with their ground state (2 atoms, 7×7×7 k-mesh, 10×10×10 k-mesh for the field's response in a reduced basis): 66 s on 4 vCPUs (Intel Xeon)."]}}